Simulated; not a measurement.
{"formula": "Ti4Au2In5", "space_group": "P2/m", "property": "plasma frequency and Fermi velocity", "method": {"name": "r²SCAN", "program": "The DFT code and BoltzTraP2 26.3.1", "known_error": "In our tests on 28 metals, its plasma frequencies missed the measured ones by 13% in the median and were mostly too high, most of all in the magnets Fe and FeSn, at 1.7 and 2.6 times the measured."}, "notes": ["BoltzTraP2 interpolated the bands from 1001 irreducible k-points. The sums over the Fermi surface are at 300 K, without spin–orbit coupling. The plasma frequency is Drude's, unscreened. All electrons are taken to have one mean free path λ, which isn't calculated. Correlations that make electrons heavier are left out.", "These are the figures of the magnetic order that is given, and can change much with that order.", "The remaining notes are on the crystal's structure and ground state.", "r²SCAN can give a metal moments that are too large, or that the real one lacks, and can choose the wrong order."], "values": {"plasma_frequency_eV": 2.02, "rms_fermi_velocity_1e5_m_per_s": 2.65, "resistivity_times_mean_free_path_1e-16_ohm_m2": 34.5, "lowest_plasma_frequency_eV": 1.41, "highest_plasma_frequency_eV": 2.78, "resistivity_times_mean_free_path_along_best_axis_1e-16_ohm_m2": 19.9, "resistivity_times_mean_free_path_along_worst_axis_1e-16_ohm_m2": 59.9}, "structure": {"cell": {"a": 7.48, "b": 3.062, "c": 9.424, "beta": 94.37}, "sites": [["Ti", "2m", 0.2574, 0, 0.5673], ["Ti", "2m", 0.3101, 0, 0.1246], ["Au", "2n", 0.4244, 0.5, 0.362], ["In", "1b", 0, 0.5, 0], ["In", "2n", 0.044, 0.5, 0.3233], ["In", "2n", 0.338, 0.5, 0.8536]], "relaxed_in": "r²SCAN", "starting_structure": "a calculated one from the Alexandria database"}, "ground_state": {"method": "r²SCAN", "program": "dft", "energy_above_hull_meV_per_atom": 46, "magnetic_order": "antiferromagnetic"}, "notes_on_the_results": {"notes": ["The plasma frequency is 2.78 eV along b, 1.58 at 6° from a and 1.41 at 6° from the normal to the ab plane, with a root mean square of 2.02. On their own k-mesh, these sums have 0.44 states per eV and atom at the Fermi level.", "The resistivity times λ is 19.9 × 10⁻¹⁶ Ω m² along b, 50.1 at 21° from a and 59.9 at 15° from [101], with a harmonic mean of 34.5."]}, "run_times": {"this_property": ["r²SCAN single point with band energies, 8 runs (22 atoms, 216 k-points, spin-polarised): from 59 s (bands at 55 k-points) to 4.0 min (bands at 501 k-points) on 16 vCPUs, summing to 24 min.", "BoltzTraP2, band interpolation and Boltzmann transport, 4 runs (22 atoms, 24 bands): from 5 s (55 irreducible k-points) to 11 s (1,001 irreducible k-points) on 4 vCPUs (AMD EPYC), summing to 29 s.", "Together these used 6.4 vCPU-hours."]}}